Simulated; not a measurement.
{"film": "amorphous In–Ga–Zn oxide (In:Ga:Zn = 2:3:1)", "defect": "one added H", "method": "Plane-wave PAW DFT in VASP 6.6.1, with the potentials In_d, Ga_d_GW, Zn, O and H, at 450 eV, in a periodic amorphous cell of about 72 metal atoms, made self-consistent at the one k-point (¼, ¼, ¼). Each run begins with a rough one in PBEsol, which in a charged cell gives a BRMIX warning, as it starts from neutral atoms. Every run is a single point at a structure that r²SCAN relaxed in our DFT code, in a cell that a learned potential had quenched. A defect's structure is a minimum from a search about one site. It needn't be the lowest there, nor its charge the stable one. The cell has one defect for about 100 O, and a uniform background cancels any charge. Its O are matched to the perfect film's by the least movement, which also names any vacant site, and a distance from the defect is from the nearest of that site and its H. The O K edge is the absorption of X-rays by one O's 1s electron, in the dipole approximation, as the mean of three polarisations. The cell is made self-consistent, without spin, with a whole 1s electron or half of one taken from that O and from the cell, in the meta-GGA r²SCAN or LAK. With that density held, the empty levels are found at four special k-points. A line's energy is its level, plus the cost in total energy of the whole hole in the same functional, plus one constant for each method, which puts crystalline ZnO's highest peak at 537.6 eV, the median of seven published spectra, which span 1.1 eV. Lines are Gaussians, 1 eV wide at half height, and there are no vibrations or excitations of a second electron. Everything is for 528 to 548 eV. The edge is where the cross-section first reaches 0.25 Mb, the mean energy is weighted by it, and a peak is a maximum that stands out by 3% of the highest. An initial-state shift is the depth of r²SCAN's 1s level with no hole, less the mean in the perfect cell. For that, the levels of the half of the atoms that lie furthest from the defect are aligned with the perfect cell's. The O is the hydroxyl's, or at a vacancy the one within 4 Å whose level the vacancy changes most, up or down. It's compared with the O at the same site of the perfect film. A film's spectrum would be the mean over all its O. The initial-state shifts aren't corrected for the charged defect's periodic images or background. In, Ga and Zn count as bonded to O within 2.65, 2.35 and 2.5 Å, and to H within 2.45, 2.2 and 2.25, and H to O within 1.3.", "film's_making": "The film is modelled by 8 cubic, periodic and stoichiometric cells of 174 atoms, with no surface and no hydrogen of their own. A learned potential cooled each from a melt, at 10 K/ps from 1,900 to 700 K, at no pressure. r²SCAN relaxed the cells to zero pressure, though a cube keeps a shear stress of about 1 GPa, and aged them: it put a vacancy (neutral, and +2) or a proton at each O, or a hydride beside each metal atom, relaxed, undid that and relaxed again, and kept any form that was over 0.04 eV lower with no O–O or metal–metal bond. A wider search can still find lower ones. A sputtered or ALD film isn't made so, and its structure may differ.", "known_errors": "At three sites in r²SCAN with a whole hole, a 3×3×3 mesh in place of the four k-points changed the cross-section by 1% on average, and moved the edge and peaks by at most 0.1 eV, though a faint peak can come or go. No larger cell was tried, and no second code has repeated a spectrum.", "lab_check": "Six measured peaks of crystalline β-Ga₂O₃, In₂O₃ and Mg(OH)₂ were compared with our nearest ones. On the scale that we had fixed beforehand, from the highest peaks of ZnO and MgO, r²SCAN's with a whole hole were 1.0 eV off on average, or 30% of the peaks' spacing, which misses our bar of 15%. That matched different peaks of MgO, so after seeing the spectra we set the scale here on ZnO alone. On it the miss is 0.5 eV (15%) with a whole hole in either functional, which is no fresh test. Half a hole does as well on the oxides, but gives no separate first peak in the hydroxide. The heights weren't checked, and we found no measured spectrum of a film like these or of a defect.", "series": "O K edges: added H atoms in amorphous In–Ga–Zn oxide (In:Ga:Zn = 2:3:1)", "cell": {"name": "cell 1, site 86", "atoms_with_no_defect": "In24 Ga36 Zn12 O102", "side_Å": 13.03, "film's_density_g/cm³": 5.81}, "charge": "+1", "hydrogen_is": "a hydroxyl", "atoms_within_4_Å_of_the_defect_or_described_below,_by_their_numbers_in_this_cell,_xyz_in_Å": "H 174: 0.00 0.00 0.00; O 148: -0.40 -0.62 0.63; O 86: 0.77 -0.74 -1.77; Ga 58: -1.24 0.38 1.98; O 81: 2.06 1.29 0.02; In 8: 0.61 -2.35 -0.32; Zn 67: 1.78 0.04 1.72; Ga 29: -0.80 -0.13 -2.48; O 133: 2.33 -1.46 0.57; O 119: 0.38 1.13 2.55; Ga 35: 2.42 0.21 -1.51; O 83: -1.51 1.55 -2.01; O 121: -2.08 -1.32 -1.77; O 138: -2.10 1.96 1.50; O 135: -3.07 -0.46 1.26; Zn 68: -1.82 2.89 -0.40; Ga 32: 1.71 2.99 -0.70; Ga 48: -3.33 -1.32 -0.36; O 160: 2.03 1.82 -2.42; O 143: -1.18 -3.59 -0.19; O 79: -1.46 -0.64 3.50; Ga 52: 0.58 2.91 2.58; O 73: 0.05 3.73 -1.38", "O": "atom 148", "is": "a hydroxyl's O", "neighbours_(and_how_many_O_each_metal_has)": "Ga at 1.88 Å (5 O), In at 2.21 Å (6 O); H at 0.971 Å", "from_the_defect_Å": 0.97, "in_the_perfect_film": "Ga at 1.80 Å (5 O), In at 2.04 Å (6 O), Zn at 2.13 Å (6 O)", "moved_from_there_Å": 0.39, "initial-state_shift_in_r²SCAN_eV": 0.99, "of_which_the_change_from_the_perfect_film_eV": 2.02, "absorption_in_the_perfect_film": {"cross-section_in_Mb_at_every_0.5_eV_from_528_eV": {"r²SCAN, whole hole": "0.00 0.00 0.00 0.00 0.01 0.03 0.08 0.17 0.29 0.40 0.55 0.70 0.84 1.01 0.96 0.74 0.59 0.55 0.63 0.74 0.79 0.81 0.82 0.71 0.66 0.69 0.59 0.46 0.42 0.40 0.39 0.37 0.35 0.36 0.40 0.41 0.37 0.36 0.35 0.33 0.32", "r²SCAN, half a hole": "0.00 0.00 0.00 0.01 0.03 0.07 0.13 0.21 0.26 0.34 0.46 0.58 0.81 1.01 0.97 0.81 0.70 0.68 0.70 0.77 0.86 0.97 0.93 0.83 0.90 0.91 0.77 0.67 0.59 0.54 0.51 0.47 0.44 0.46 0.47 0.45 0.44 0.44 0.42 0.39 0.36", "LAK, whole hole": "0.00 0.00 0.00 0.00 0.01 0.04 0.10 0.20 0.32 0.42 0.56 0.70 0.82 0.98 0.91 0.71 0.58 0.55 0.63 0.72 0.75 0.76 0.76 0.66 0.61 0.65 0.58 0.47 0.42 0.40 0.39 0.38 0.35 0.36 0.40 0.40 0.37 0.35 0.34 0.32 0.32"}, "peaks_in_eV_(and_Mb)": {"r²SCAN, whole hole": "534.6 (1.03), 538.8 (0.83), 540.4 (0.69), 545.3 (0.42)", "r²SCAN, half a hole": "534.6 (1.02), 538.6 (0.98), 540.2 (0.93), 544.8 (0.48)", "LAK, whole hole": "534.6 (0.99), 538.8 (0.77), 540.5 (0.65), 545.3 (0.41)"}, "edge_eV": {"r²SCAN, whole hole": 531.82, "r²SCAN, half a hole": 531.87, "LAK, whole hole": 531.72}, "mean_energy_eV": {"r²SCAN, whole hole": 538.76, "r²SCAN, half a hole": 539.11, "LAK, whole hole": 538.73}}, "absorption_with_the_defect": {"cross-section_in_Mb_at_every_0.5_eV_from_528_eV": {"r²SCAN, whole hole": "0.00 0.00 0.00 0.00 0.00 0.00 0.00 0.00 0.00 0.01 0.05 0.13 0.34 0.64 0.90 1.18 1.41 1.48 1.27 0.86 0.64 0.72 0.92 0.96 0.79 0.65 0.61 0.63 0.56 0.49 0.55 0.54 0.45 0.42 0.40 0.35 0.32 0.32 0.33 0.34 0.37", "r²SCAN, half a hole": "0.00 0.00 0.00 0.00 0.00 0.00 0.00 0.00 0.00 0.02 0.05 0.11 0.21 0.31 0.43 0.61 0.91 1.37 1.41 0.97 0.73 0.80 1.07 1.23 1.17 1.03 0.97 0.82 0.66 0.69 0.75 0.66 0.60 0.57 0.51 0.45 0.42 0.40 0.40 0.43 0.44", "LAK, whole hole": "0.00 0.00 0.00 0.00 0.00 0.00 0.00 0.00 0.00 0.01 0.05 0.15 0.37 0.68 0.91 1.14 1.34 1.39 1.25 0.92 0.66 0.67 0.83 0.92 0.78 0.64 0.57 0.59 0.56 0.48 0.52 0.56 0.48 0.43 0.41 0.36 0.32 0.32 0.32 0.32 0.35"}, "peaks_in_eV_(and_Mb)": {"r²SCAN, whole hole": "536.4 (1.48), 539.3 (0.98), 543.2 (0.56)", "r²SCAN, half a hole": "536.8 (1.48), 539.6 (1.23), 542.9 (0.75)", "LAK, whole hole": "536.4 (1.40), 539.4 (0.92), 543.4 (0.56)"}, "edge_eV": {"r²SCAN, whole hole": 533.82, "r²SCAN, half a hole": 534.17, "LAK, whole hole": 533.78}, "mean_energy_eV": {"r²SCAN, whole hole": 539.41, "r²SCAN, half a hole": 540.22, "LAK, whole hole": 539.4}}, "change_from_the_perfect_film_eV": {"edge": {"r²SCAN, whole hole": 2.0, "r²SCAN, half a hole": 2.31, "LAK, whole hole": 2.06}, "mean energy": {"r²SCAN, whole hole": 0.66, "r²SCAN, half a hole": 1.11, "LAK, whole hole": 0.67}}, "run_times": ["r²SCAN ground state, with core levels and field gradients, in VASP, 2 runs (174 to 175 atoms): 530 to 926 s each on 16 vCPUs (AMD EPYC).", "r²SCAN single point with a core hole, and its absorption at that density, in VASP, 2 runs (174 to 175 atoms): 2,106 to 2,560 s each on 16 vCPUs (AMD EPYC).", "r²SCAN single point with half a core hole, and its absorption at that density, in VASP, 2 runs (174 to 175 atoms): 1,825 to 3,149 s each on 16 vCPUs (AMD EPYC, Intel Xeon).", "LAK single point with a core hole, and its absorption at that density, in VASP, 2 runs (174 to 175 atoms): 1,837 to 2,359 s each on 16 vCPUs (AMD EPYC, Intel Xeon).", "LAK ground state, with core levels and field gradients, in VASP, 2 runs (174 to 175 atoms): 603 to 1,133 s each on 16 vCPUs (AMD EPYC)."]}